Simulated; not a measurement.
{"formula": "K2Co2PtO6", "space_group": "C2/m", "property": "band gap", "method": {"name": "HSE06, without phonons or spin–orbit coupling, but for the values that name the coupling", "program": "dft", "known_error": "In our tests on eight compounds of Cr, Fe, Co or Ni without moments, HSE06's gap was always wider than the measured one, by 0.5 to 2.3 eV, about as much as it lay above plain r²SCAN's."}, "notes": ["If this gap lies between the filled and the empty d levels of Co, HSE06 may overstate it, since in pyrite it sets such levels over 1 eV farther apart than GW does (Zhang and Jiang, 2021, Front. Chem. 9, 747972).", "HSE06's band edges were sought on its k-mesh, at points where the ground state's bands lie at or near their edges, and where its own levels pointed to a narrower gap. So a place that symmetry doesn't fix is usually taken from those bands, and is only rough.", "Coordinates of k are in the reciprocal axes of the conventional cell."], "values": {"band_gap_eV": 3.93, "gap_type": "indirect", "valence_top_at": "near k = (0.15, 0.5, 0.4)", "conduction_bottom_at": "near k = (0.25, 0.83, 0.19)", "least_direct_gap_eV": 4.07, "least_direct_gap_at": "near k = (0.24, 0.72, 0.25)", "band_gap_with_spin_orbit_eV": 3.92}, "structure": {"cell": {"a": 5.124, "b": 8.883, "c": 6.254, "beta": 105.63}, "sites": [["K", "4g", 0, 0.1662, 0], ["Co", "4h", 0, 0.3338, 0.5], ["Pt", "2c", 0, 0, 0.5], ["O", "4i", 0.2922, 0, 0.3371], ["O", "8j", 0.2257, 0.1724, 0.6619]], "relaxed_in": "r²SCAN+U (U = 2.3 eV on Co)", "starting_structure": "a guess, made by putting other elements into another crystal's structure, and relaxing or resizing it with learned potentials"}, "ground_state": {"method": "r²SCAN+U", "program": "dft", "energy_above_hull_meV_per_atom": 0, "band_gap_eV": 2.58, "band_gap_with_spin_orbit_eV": 2.5, "magnetic_order": "none"}, "notes_on_the_results": {"notes": ["The gap with spin–orbit coupling is HSE06's, less the 0.01 eV that the coupling takes from the gap in r²SCAN on this structure."]}, "run_times": {"this_property": ["HSE06 single point with band energies (11 atoms, 80 k-points, bands at 8 k-points): 16 s on 16 vCPUs (Intel Xeon).", "r²SCAN single point, 2 runs (11 atoms): 9 s (80 k-points) and 26 s (320 k-points) on 4 vCPUs (Intel Xeon).", "r²SCAN single point with band energies, 4 runs (11 atoms, 80 k-points): from 8 s (bands at 17 k-points) to 19 s (bands at 116 k-points) on 4 vCPUs (Intel Xeon), summing to 51 s.", "r²SCAN+SOC single point with band energies (11 atoms, 80 k-points, with a search for the band edges over many further k-points): 21 s on 16 vCPUs (Intel Xeon).", "Together these used 16 vCPU-minutes.", "Of these, the runs added for a hybrid functional (methods run: HSE06) used 4.3 vCPU-minutes.", "Of these, the runs added for a study of the band edges with spin–orbit coupling (methods run: r²SCAN, r²SCAN+SOC) used 11 vCPU-minutes.", "A calculation may also rest on runs that weren't added for it."]}}